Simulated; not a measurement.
{"formula": "RbMgCl3", "space_group": "P6_3/mmc", "property": "electronic permittivity and Born charges", "method": {"name": "HSE06 perturbation theory, with the ions held, on the structure from r²SCAN+rVV10", "program": "dft", "known_error": "In our tests of HSE06 on 19 crystals without moments, the electronic permittivity was typically 2% from the measured one, and at worst 35% too low."}, "notes": ["The indices and the reflectance, at normal incidence, hold well below the gap and above the vibrations, and the polarisability is by Clausius and Mossotti's relation. A single permittivity is a mean over directions, and the single index and the reflectance follow from the mean electronic permittivity. The principal indices are listed lowest first, and the birefringence is their spread.", "Tensors have x along a and y in the plane of a and b, and a Born tensor is that of the atom at its site's listed position, with a row for each direction of the field. An element's sites are numbered in the structure's order.", "The structure's stability wasn't tested in HSE06.", "The remaining notes are on the crystal's structure and ground state.", "The gap of a halide in r²SCAN+rVV10 is typically 25 to 35% too narrow, by our tests."], "structure": {"cell": {"a": 7.036, "c": 11.773}, "sites": [["Rb", "2a", 0, 0, 0], ["Rb", "2c", "1/3", "2/3", 0.25], ["Mg", "4f", "1/3", "2/3", 0.6184], ["Cl", "6g", 0.5, 0, 0], ["Cl", "6h", 0.8274, 0.6548, 0.25]], "relaxed_in": "r²SCAN+rVV10", "starting_structure": "a calculated one from the Materials Project"}, "values": {"electronic_permittivity": 2.65, "refractive_index": 1.63, "principal_refractive_indices": [1.625, 1.625, 1.631], "birefringence": 0.006, "reflectance_below_the_gap": 0.057, "electronic_polarisability_Å3_per_formula_unit": 10.7, "electronic_permittivity_tensor": [[2.64, 0, 0], [0, 2.64, 0], [0, 0, 2.66]], "born_charges_e": [{"site": "Rb1", "mean": 1.31, "tensor": [[1.33, 0, 0], [0, 1.33, 0], [0, 0, 1.26]]}, {"site": "Rb2", "mean": 1.27, "tensor": [[1.28, 0, 0], [0, 1.28, 0], [0, 0, 1.25]]}, {"site": "Mg", "mean": 2.15, "tensor": [[2.08, 0, 0], [0, 2.08, 0], [0, 0, 2.3]]}, {"site": "Cl1", "mean": -1.18, "tensor": [[-0.85, 0, 0], [0, -1.53, -0.48], [0, -0.44, -1.15]]}, {"site": "Cl2", "mean": -1.12, "tensor": [[-0.89, 0, 0], [0, -1.25, 0], [0, 0, -1.22]]}]}, "ground_state": {"method": "r²SCAN+rVV10", "program": "dft", "energy_above_hull_meV_per_atom": 0, "magnetic_order": "none"}, "run_times": {"this_property": ["HSE06 single point (20 atoms, 2×2×2 k-mesh): 12 s on 16 vCPUs (AMD EPYC).", "HSE06 DFPT permittivity and Born charges with their ground state (20 atoms, 2×2×2 k-mesh, further k-points of its own for the field's response): 29 s on 32 vCPUs (AMD EPYC).", "Together these used 19 vCPU-minutes."]}}